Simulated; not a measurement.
{"formula": "MgZrPd2Zn2", "space_group": "P-3m1", "property": "electric field gradients and quadrupole couplings", "method": {"name": "r²SCAN", "program": "our DFT code", "known_error": "In our tests on 74 crystals, 83 quadrupole couplings of various elements lay typically 10% from the measured ones, and within 25% four times in five, though small ones can be far off."}, "notes": ["The gradients are for atoms at rest. Vzz is the tensor's principal value of largest size. A coupling is the size of eQVzz/h, for the isotope's tabulated quadrupole moment Q (Stone, IAEA, INDC(NDS)-0833, 2021).", "The gradient at Pd is what is left of large parts that cancel. In our repeats of gradients over 0.3 × 10²¹ V/m² that passed our other checks, our DFT code's and VASP's sizes differed by over a quarter at 3 of 36 sites of Pd and 12 of 55 of Pt."], "caution": "Some of these results are doubtful; see the notes after them.", "structure": {"cell": {"a": 4.376, "c": 5.994}, "sites": [["Mg", "1a", 0, 0, 0], ["Zr", "1b", 0, 0, 0.5], ["Pd", "2d", "1/3", "2/3", 0.2368], ["Zn", "2d", "1/3", "2/3", 0.7608]], "relaxed_in": "r²SCAN", "starting_structure": "a calculated one from the Alexandria database"}, "values": {"sites": {"Mg": {"Vzz_1e21_V_per_m2": -0.51, "asymmetry": 0.0, "isotope": "25Mg", "quadrupole_coupling_size_MHz": 2.47, "highest_NQR_line_MHz": 0.742}, "Zr": {"Vzz_1e21_V_per_m2": -3.72, "asymmetry": 0.0, "isotope": "91Zr", "quadrupole_coupling_size_MHz": 15.8, "highest_NQR_line_MHz": 4.74}, "Pd": {"Vzz_1e21_V_per_m2": 8.24, "asymmetry": 0.0, "isotope": "105Pd", "quadrupole_coupling_size_MHz": 132, "highest_NQR_line_MHz": 39.5}, "Zn": {"Vzz_1e21_V_per_m2": 7.22, "asymmetry": 0.0, "Vzz_axis": "along c", "isotope": "67Zn", "quadrupole_coupling_size_MHz": 21.3, "highest_NQR_line_MHz": 6.39}}}, "ground_state": {"method": "r²SCAN", "program": "our DFT code", "energy_above_hull_meV_per_atom": 97, "magnetic_order": "none"}, "notes_on_the_results": {"notes": ["At Mg, Zr and Pd, a coarser mesh of k-points may change the gradient by up to a quarter, or by 0.04 × 10²¹ V/m² where it is small."]}, "run_times": {"this_property": ["Our DFT code, r²SCAN single point with electric field gradients (6 atoms, 4,500 k-points): 15 s on 16 vCPUs (AMD EPYC).", "Our DFT code, r²SCAN single point with electric field gradients (6 atoms, 2,304 k-points): 35 s on 4 vCPUs (Intel Xeon).", "Together these used 6.3 vCPU-minutes."]}}